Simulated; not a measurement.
{"formula": "Sn3SbSe2", "space_group": "Pnma", "property": "plasma frequency and Fermi velocity", "method": {"name": "r²SCAN+rVV10", "program": "The DFT code and BoltzTraP2 26.3.1", "known_error": "In our tests on 28 metals, its plasma frequencies missed the measured ones by 13% in the median and were mostly too high, most of all in the magnets Fe and FeSn, at 1.7 and 2.6 times the measured."}, "notes": ["BoltzTraP2 interpolated the bands from 1016 irreducible k-points. The sums over the Fermi surface are at 300 K, without spin–orbit coupling. The plasma frequency is Drude's, unscreened. All electrons are taken to have one mean free path λ, which isn't calculated. Correlations that make electrons heavier are left out."], "structure": {"cell": {"a": 8.787, "b": 5.915, "c": 12.928}, "sites": [["Sn", "4c", 0.0826, 0.25, 0.0897], ["Sn", "4c", 0.1049, 0.25, 0.7435], ["Sn", "4c", 0.1106, 0.25, 0.4193], ["Sb", "4c", 0.3624, 0.25, 0.5839], ["Se", "4c", 0.3724, 0.25, 0.2548], ["Se", "4c", 0.3889, 0.25, 0.9143]], "relaxed_in": "r²SCAN+rVV10", "starting_structure": "a calculated one from the Alexandria database"}, "values": {"plasma_frequency_eV": 3.48, "rms_fermi_velocity_1e5_m_per_s": 5.9, "resistivity_times_mean_free_path_1e-16_ohm_m2": 26.5, "lowest_plasma_frequency_eV": 2.61, "highest_plasma_frequency_eV": 4.2, "resistivity_times_mean_free_path_along_best_axis_1e-16_ohm_m2": 20.6, "resistivity_times_mean_free_path_along_worst_axis_1e-16_ohm_m2": 39.4}, "ground_state": {"method": "r²SCAN+rVV10", "program": "dft", "energy_above_hull_meV_per_atom": 55, "magnetic_order": "none"}, "notes_on_the_results": {"notes": ["The plasma frequency is 4.20 eV along b, 3.43 along c and 2.61 along a, with a root mean square of 3.48. On their own k-mesh, these sums have 0.37 states per eV and atom at the Fermi level.", "The resistivity times λ is 20.6 × 10⁻¹⁶ Ω m² along b, 25.4 along c and 39.4 along a, with a harmonic mean of 26.5."]}, "run_times": {"this_property": ["r²SCAN+rVV10 single point with band energies, 9 runs (24 atoms, 105 k-points): from 42 s (bands at 69 k-points) to 4.7 min (bands at 320 k-points) on 16 vCPUs (Intel Xeon), summing to 23 min.", "BoltzTraP2, band interpolation and Boltzmann transport, 5 runs (24 atoms, 8 bands): from 2 s (69 irreducible k-points) to 11 s (1,016 irreducible k-points) on 4 vCPUs (AMD EPYC), summing to 24 s.", "Together these used 6.1 vCPU-hours."]}}